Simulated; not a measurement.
{"formula": "Y3Fe5O12", "space_group": "Ia-3d", "property": "the electronic and static permittivities, Born charges and optical vibrations at Γ", "method": {"name": "the dielectric response, starting from the crystal as relaxed in B3LYP", "program": "our DFT code", "run_in": "B3LYP", "as_run": ["Our DFT code calculated the response to a field and the vibrations at Γ by perturbation theory in B3LYP, for the relaxed crystal, in its magnetic order. The force constants come from a coarser k-mesh than usual, on which soft polar vibrations come out too soft."], "by_quantity": ["birefringence: B3LYP, of the electrons alone, at long wavelengths; in size", "refractive index: B3LYP, of the electrons alone, at long wavelengths"], "in_general": "Perturbation theory gives the electronic permittivity and, except in most magnets, the Born charges. Where it can't take the ground state's functional, another stands in. Harmonic vibrations give the ions' part. Against measurements, r²SCAN's electronic permittivity was typically 5% off (HSE06's 2%), at worst 31% high or 66% low, and the top frequency 3%. Across 120 crystals, r²SCAN's static permittivity was typically 4% off below 20, and 21% above. Our DFT code gives the electrons' response and force constants. A repeat uses VASP. Our own scripts take slopes where runs give only forces or Berry phases, impose symmetry and sum rules, find the modes, and apply Gonze and Lee's formulas."}, "notes": ["Our DFT code calculated the response to a field and the vibrations at Γ by perturbation theory in B3LYP, for the relaxed crystal, in its magnetic order. The force constants come from a coarser k-mesh than usual, on which soft polar vibrations come out too soft."], "values": {"electronic_permittivity": 4.86, "static_permittivity": 18.9, "refractive_index": 2.204, "birefringence": 0, "lowest_optical_vibration_at_Γ_in_cm⁻¹": 92, "highest_vibration_at_Γ_without_the_longitudinal_shift_in_cm⁻¹": 720, "highest_vibration_at_Γ_with_the_longitudinal_shift_in_cm⁻¹": 720}, "structure": {"cell": {"a": 12.469}, "sites": [["Y", "24c", 0.125, 0, 0.25], ["Fe", "16a", 0, 0, 0], ["Fe", "24d", 0.375, 0, 0.25], ["O", "96h", 0.0268, 0.0558, 0.651]], "relaxed_in": "B3LYP", "starting_structure": "a measured one from the Crystallography Open Database"}, "notes_on_the_results": {"notes": ["Electronic permittivity ε∞, with the ions held: 4.86. Well below the gap and above the vibrations, the mean gives a refractive index of 2.204.", "Born charges in e, as means over directions: Y +3.86, Fe1 +4.20, Fe2 +2.89 (principal values +2.56, +2.56 and +3.57), O −2.39 (principal values −3.24, −2.03 and −1.90).", "Static permittivity, with the ions free and the cell held: 18.9. Of the 14.0 that the ions add to the mean, 2.24 comes from the vibration at 297 cm⁻¹ (kinetic energy 62% O, 24% Fe and 14% Y), 1.92 from that at 288 cm⁻¹ (85% O and 11% Fe) and 1.90 from that at 305 cm⁻¹ (81% O and 18% Fe). The lowest vibration that adds 0.1 or more is at 92 cm⁻¹ (69% Y and 22% Fe), and adds 0.40. The polar vibrations' mean frequency, weighted by what each adds and taken over inverse squares, is 190 cm⁻¹.", "Optical vibrations at Γ, without the longitudinal shift, run from 92 to 720 cm⁻¹, and number 237. The lowest one's kinetic energy is 69% Y and 22% Fe, and the highest one's 100% O. With the field that a long polar wave brings, the polar vibrations reach 690 cm⁻¹ at most, so the highest frequency is still the 720 of one that isn't polar."]}, "run_times": {"this_calculation": ["Our DFT code, B3LYP DFPT Γ-point phonons with their ground state (80 atoms, 2×2×2 k-mesh, spin-polarised): 9.3 h on 32 vCPUs (AMD EPYC).", "Our DFT code, B3LYP single point (80 atoms, 2×2×2 k-mesh, spin-polarised): 33 min on 16 vCPUs (AMD EPYC).", "Our DFT code, B3LYP DFPT permittivity and Born charges with their ground state (80 atoms, 2×2×2 k-mesh, spin-polarised): 60 min on 32 vCPUs (AMD EPYC).", "Together these used 337 vCPU-hours."]}}